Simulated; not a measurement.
{"formula": "NdVO4", "space_group": "I4_1/amd", "property": "the optical frequencies, with the atoms that move in each", "method": {"name": "lattice dynamics at Γ, starting from the crystal as relaxed in revPBE+D3", "program": "our DFT code", "run_in": "revPBE+D3", "as_run": ["Our DFT code calculated the vibrations at Γ by perturbation theory in revPBE+D3, for the relaxed crystal."], "in_general": "The harmonic frequencies at the zone centre of the primitive cell are calculated in the ground state's own method and magnetic order, for a metal or an insulator. They leave out the longitudinal shift, anharmonicity and the rest of the zone, so they can't show that a crystal is stable. Against 15 or more crystals' measurements, r²SCAN's and HSE06's highest frequency was typically 2 or 3% off, more if soft. Our DFT code gives the force constants, or VASP the forces on displaced atoms, from which our own scripts take them. The scripts impose the crystal's symmetry and the acoustic sum rule, and find the modes.", "caveats": ["Our PAW files hold the 4f electrons of Nd in the core, as those of a trivalent ion, so its 4f moments and levels are left out unless a method treats that shell by name."]}, "notes": ["Our DFT code calculated the vibrations at Γ by perturbation theory in revPBE+D3, for the relaxed crystal."], "structure": {"origin_choice": 2, "cell": {"a": 7.372, "c": 6.457}, "sites": [["Nd", "4a", 0, 0.75, 0.125], ["V", "4b", 0, 0.25, 0.375], ["O", "16h", 0, 0.0695, 0.2063]], "relaxed_in": "revPBE+D3", "starting_structure": "a measured one from the Crystallography Open Database"}, "values": {"lowest_optical_vibration_at_Γ_in_cm⁻¹": 68, "highest_vibration_at_Γ_without_the_longitudinal_shift_in_cm⁻¹": 876}, "notes_on_the_results": {"notes": ["Optical vibrations at Γ in cm⁻¹, each with the element that has the largest share of its kinetic energy: 68 (100% O), 113 (×2, 58% Nd), 124 (88% Nd), 148 (×2, 61% O), 152 (100% O), 163 (×2, 39% O), 214 (46% O), 238 (×2, 60% O), 239 (51% O), 254 (100% O), 256 (×2, 91% O), 295 (×2, 78% O), 328 (100% O), 369 (×2, 89% O), 371 (100% O), 435 (67% O), 441 (100% O), 463 (77% O), 767 (×2, 67% O), 791 (62% O), 798 (67% O), 805 (×2, 69% O), 864 (100% O), 876 (100% O). In a polar crystal these are the transverse frequencies.", "Each element's frequency in cm⁻¹, if one of its atoms moved in every primitive cell, all in step, with the other atoms held, as a root mean square over sites and directions: Nd 142, V 499 and O 479. The root mean square of all the frequencies at Γ, with the three acoustic ones as zero, is 445 cm⁻¹."]}, "run_times": {"this_calculation": ["Our DFT code, revPBE+D3 DFPT Γ-point phonons with their ground state (12 atoms, 5×5×5 k-mesh): 68 s on 16 vCPUs (Intel Xeon)."]}}